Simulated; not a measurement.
{"formula": "SrAu2Sn2", "space_group": "I4/mmm", "property": "Mössbauer parameters", "of": {"nucleus": "197Au"}, "method": {"name": "r²SCAN", "program": "dft", "known_error": "Those of linear gold(I) were 11 to 38% too small, and those of square-planar gold(III) up to 1.9 mm/s off, most of all where the measured one is near zero."}, "notes": ["Spin–orbit coupling is left out, which can move the gradients at and beside Au and Sn. In our tests it moved some heavy elements' by next to nothing, and Bi's in Bi₂Se₃ by over half.", "The line was fitted to shifts from −1.47 to +2.45 mm/s, so one outside that range may be further off."], "caution": "The crystal's structure or ground state is in some doubt; see the notes after the results.", "values": {"sites": {"Au": {"isomer_shift_mm_per_s": null, "quadrupole_splitting_mm_per_s": -0.64, "Vzz_1e21_V_per_m2": -5.99, "asymmetry": 0, "Vzz_axis": "along c"}}}, "structure": {"cell": {"a": 4.813, "c": 11.045}, "sites": [["Sr", "2a", 0, 0, 0], ["Au", "4d", 0, 0.5, 0.25], ["Sn", "4e", 0, 0, 0.3711]], "relaxed_in": "r²SCAN", "starting_structure": "a calculated one from the Open Quantum Materials Database"}, "ground_state": {"method": "r²SCAN", "program": "dft", "energy_above_hull_meV_per_atom": 40, "magnetic_order": "none"}, "notes_on_the_results": {"notes": ["The parameters are for atoms at rest. Velocities are for the γ ray of 77.3 keV. The splitting has the sign of eQVzz, for the ground level's tabulated quadrupole moment Q of +547 mb (Stone, IAEA, INDC(NDS)-0833, 2021).", "At Au the isomer shift comes out as +2.69 mm/s.", "At Au, a coarser mesh of k-points changes the quadrupole splitting by 0.04 mm/s.", "By Löwdin's projections in the DFT code, Au's d orbitals hold 9.67 electrons, and dxy + dx²−y² − (dxz + dyz)/2 − dz² is 0.00, with z along the axis of Vzz. These counts move charge from anions to cations, so they compare only between sites with like neighbours, and to about 0.03 electron. A positive imbalance makes Vzz more positive, but uneven p orbitals, which aren't counted, often outweigh it.", "The isomer shift is against a source in Pt, from the density at the nucleus by a straight line that is fitted to the measured shifts of 12 sites. It misses those by nearly a fifth of their range, so the shift isn't given as a value.", "The remaining notes are on the crystal's structure and ground state.", "The crystal lies 40 meV per atom above another structure of this formula, one from the Materials Project in space group P4/nmm."]}, "run_times": {"this_property": ["r²SCAN single point with electric field gradients (5 atoms, 3,200 k-points): 94 s on 4 vCPUs (Intel Xeon).", "r²SCAN single point with electric field gradients on a coarser k-mesh as a check (5 atoms, 1,600 k-points): 46 s on 4 vCPUs (Intel Xeon).", "r²SCAN single point (5 atoms, 864 k-points): 15 s on 4 vCPUs (AMD EPYC).", "Together these used 10 vCPU-minutes."]}}